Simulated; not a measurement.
{"formula": "CaY2O4", "space_group": "Pnma", "property": "orbital make-up of the electronic states", "method": {"name": "r²SCAN, with Löwdin's projections of the states", "program": "our DFT code", "known_error": "In our tests on 61 crystals, our DFT code and VASP agreed within 0.05 eV on a centre and 1 point on a share nine times in ten, but another choice of orbitals often changes a share by 10 to 60% of itself, and typically moves a centre by 0.1 eV, or by 0.3 for an early metal's d and 0.7 for a metal's p."}, "notes": ["Our DFT code projects the states on free atoms' orbitals, made orthogonal by Löwdin's method, and our own script averages over energy, so counts and shares are approximate.", "A shell's centre is the mean energy of the middle 80% of its filled states, over all its element's atoms, and its marks are the means around their 10% and 90% points. Its count includes its share of the bonds, so a formally empty shell has one too.", "What a shell has below the lowest energy that is counted, as in the 2s bands of N, O and F, is left out, so its count can be short.", "Energies are from the valence-band top, and states are counted down to −12 eV. A shell may have gaps between its marks, so its centre is a mean and needn't be a level. Weight in a distant band can pull a mark far out, and the centre too.", "The shares of the highest filled and the lowest empty state are means over any states that are degenerate with them. Those within 0.3 eV can differ, since a flatter band nearby can outweigh that state.", "The rest of the states lies in shells that aren't named, such as most elements' outer s, or in no orbital, as between the atoms. Most metals' empty p shells aren't projected on, so their neighbours' counts and shares take in part of that weight.", "The empty d shell of Ca is projected on for the shares, and not for the counts.", "The d shells of Ca and Y are wide enough to take in part of the neighbours' states, so their weight in the filled states can be too high.", "The remaining notes are on the crystal's structure and ground state.", "The gap in r²SCAN is typically 20 to 30% too narrow, by our tests."], "values": {"filled_shells": {"Y 4d": {"electrons_per_atom": 1.2, "centre_eV": -2.06, "lower_mark_eV": -2.9, "upper_mark_eV": -1.0}, "O 2p": {"electrons_per_atom": 5.0, "centre_eV": -1.45, "lower_mark_eV": -2.6, "upper_mark_eV": -0.4}}, "shares_within_0.3_eV_of_the_valence_band_top_percent": {"O 2p": 94, "Y 4d": 2, "Ca 3d": 1, "the rest": 3}, "shares_within_0.3_eV_of_the_conduction_band_bottom_percent": {"Y 4d": 50, "Ca 3d": 35, "O 2p": 11, "the rest": 4}, "shares_of_the_highest_filled_state_percent": {"O 2p": 97, "Y 4d": 1, "the rest": 2}, "shares_of_the_lowest_empty_state_percent": {"Y 4d": 49, "Ca 3d": 37, "O 2p": 10, "the rest": 4}}, "structure": {"cell": {"a": 9.773, "b": 3.37, "c": 11.717}, "sites": [["Ca", "4c", 0.2466, 0.25, 0.1467], ["Y", "4c", 0.0862, 0.25, 0.3885], ["Y", "4c", 0.0718, 0.25, 0.8862], ["O", "4c", 0.0739, 0.25, 0.5831], ["O", "4c", 0.281, 0.25, 0.8128], ["O", "4c", 0.3623, 0.25, 0.5166], ["O", "4c", 0.5055, 0.25, 0.2888]], "relaxed_in": "r²SCAN", "starting_structure": "a calculated one from the Materials Project"}, "ground_state": {"method": "r²SCAN", "program": "our DFT code", "energy_above_hull_meV_per_atom": 60, "magnetic_order": "none"}, "run_times": {"this_property": ["Our DFT code, r²SCAN single point with density of states, 2 runs (28 atoms, 72 k-points, 510-point k-mesh for the density of states): 44 to 48 s each on 16 vCPUs (AMD EPYC).", "Of these, the runs added for the analysis of the shells (methods run: r²SCAN) used 12 vCPU-minutes.", "Of these, the runs added for the analysis of the band edges (methods run: r²SCAN) used 13 vCPU-minutes.", "A calculation may also rest on runs that weren't added for it."]}}